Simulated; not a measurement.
{"formula": "Li2UGeSe4", "space_group": "P2/m", "property": "orbital make-up of the electronic states", "method": {"name": "r²SCAN, with Löwdin's projections of the states", "program": "our DFT code", "known_error": "In our tests on 61 crystals, our DFT code and VASP agreed within 0.05 eV on a centre and 1 point on a share nine times in ten, but another choice of orbitals often changes a share by 10 to 60% of itself, and typically moves a centre by 0.1 eV, or by 0.3 for an early metal's d and 0.7 for a metal's p."}, "notes": ["Our DFT code projects the states on free atoms' orbitals, made orthogonal by Löwdin's method, and our own script averages over energy, so counts and shares are approximate.", "A shell's centre is the mean energy of the middle 80% of its filled states, over all its element's atoms, and its marks are the means around their 10% and 90% points. Its count includes its share of the bonds, so a formally empty shell has one too.", "Energies are from the valence-band top, and states are counted down to −12 eV, or −17 for U 6d, Ge 4s, Ge 4p and Se 4p. A shell may have gaps between its marks, so its centre is a mean and needn't be a level. Weight in a distant band can pull a mark far out, and the centre too.", "In reality the 5f states of U are much changed by spin–orbit coupling and by correlation, which are left out, so their figures are only a rough guide.", "The shares of the highest filled and the lowest empty state are means over any states that are degenerate with them. Those within 0.3 eV can differ, since a flatter band nearby can outweigh that state.", "The rest of the states lies in shells that aren't named, such as most elements' outer s, or in no orbital, as between the atoms. Most metals' empty p shells aren't projected on, so their neighbours' counts and shares take in part of that weight.", "The d shell of U is wide enough to take in part of the neighbours' states, so its weight in the filled states can be too high.", "These states are calculated without spin–orbit coupling, which would split Se 4p.", "The remaining notes are on the crystal's structure and ground state.", "A partly filled 5f shell has several states in r²SCAN, and a calculation can end in one that is up to 0.1 eV per atom above the lowest, with another gap and another ranking of the magnetic orders.", "The ground state's moments on uranium are the spins alone, without the orbital moments that spin–orbit coupling brings. The real moments on uranium, and their order, may be quite different, or they may vanish.", "r²SCAN puts the filled 5f levels of uranium too high and the empty ones too low, so the real gap may be much wider than r²SCAN's.", "r²SCAN can choose the wrong magnetic order, or give one to a crystal that really has none."], "values": {"filled_shells": {"U 6d": {"electrons_per_atom": 2.4, "centre_eV": null, "lower_mark_eV": null, "upper_mark_eV": -1.5}, "U 5f": {"electrons_per_atom": 2.9, "centre_eV": -0.91, "lower_mark_eV": -2.5, "upper_mark_eV": -0.3}, "Ge 4s": {"electrons_per_atom": 1.9, "centre_eV": -6.68, "lower_mark_eV": -10.1, "upper_mark_eV": -0.9}, "Ge 4p": {"electrons_per_atom": 1.8, "centre_eV": null, "lower_mark_eV": null, "upper_mark_eV": -2.3}, "Se 4p": {"electrons_per_atom": 4.6, "centre_eV": -2.79, "lower_mark_eV": -4.5, "upper_mark_eV": -1.4}}, "shares_within_0.3_eV_of_the_valence_band_top_percent": {"U 5f": 79, "Se 4p": 15, "U 6d": 4, "Ge 4s": 1, "Ge 4p": 1, "the rest": 2}, "shares_within_0.3_eV_of_the_conduction_band_bottom_percent": {"U 5f": 81, "Se 4p": 13, "Ge 4p": 1, "U 6d": 1, "the rest": 3}, "shares_of_the_highest_filled_state_percent": {"U 5f": 80, "Se 4p": 19, "the rest": 1}, "shares_of_the_lowest_empty_state_percent": {"U 5f": 86, "Se 4p": 9, "Ge 4p": 1, "the rest": 4}}, "structure": {"cell": {"a": 6.768, "b": 4.087, "c": 7.05, "beta": 109.75}, "sites": [["Li", "1a", 0, 0, 0], ["Li", "1f", 0, 0.5, 0.5], ["U", "1e", 0.5, 0.5, 0], ["Ge", "1g", 0.5, 0, 0.5], ["Se", "2m", 0.2483, 0, 0.7469], ["Se", "2n", 0.2555, 0.5, 0.2478]], "relaxed_in": "r²SCAN", "starting_structure": "a calculated one from the Alexandria database"}, "ground_state": {"method": "r²SCAN", "program": "our DFT code", "energy_above_hull_meV_per_atom": 41, "magnetic_order": "antiferromagnetic"}, "notes_on_the_results": {"notes": ["Part of U 6d lies far down, among the s bands, which pull its lower mark down to −13.0 eV, and can pull its centre too, which comes out at −4.54 eV, so neither is given as a value.", "Part of Ge 4p lies far down, among the s bands, which pull its lower mark down to −11.8 eV, and can pull its centre too, which comes out at −4.44 eV, so neither is given as a value."]}, "run_times": {"this_property": ["Our DFT code, r²SCAN single point with density of states (16 atoms, 105 k-points, 630-point k-mesh for the density of states, spin-polarised): 5.8 min on 16 vCPUs (Intel Xeon)."]}}